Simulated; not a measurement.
{"formula": "ScTi2NbN4", "space_group": "P2/m", "property": "optical response and colour of a metal", "method": {"name": "r²SCAN", "program": "dft", "known_error": "In our tests on 21 metals, its reflectance near 633 nm missed the measured one by 4 percentage points in the median, but by 19 to 28 in copper, TiN and AuAl₂, and in an earlier test by 38 in VN."}, "notes": ["The spectrum is that of independent particles, without local fields or spin–orbit coupling. The free electrons' damping isn't calculated, but taken as 0.1 eV. The transitions between bands are smeared by 0.1 eV, and their lifetimes, which would smooth peaks and dips, are left out.", "A reflectance is a flat surface's at normal incidence, and the colour is that of its mirror reflection in daylight. They and ε are means over polarisations. The film is free-standing and has that mean ε, and the sunlight is AM1.5G. The sphere is far smaller than the wavelength, and a value for a range is a mean over photon energy. The dip is the lowest clear local minimum from 390 to 750 nm, and its place is only rough.", "The lowest plasmon is taken as the first energy at which ε₁ rises through zero with an ε₂ under 2, or under 5 if that zero is sharp. The strongest peak of energy loss can lie far higher."], "structure": {"cell": {"a": 5.304, "b": 3.057, "c": 5.318, "beta": 109.24}, "sites": [["Sc", "1a", 0, 0, 0], ["Ti", "1e", 0.5, 0.5, 0], ["Ti", "1g", 0.5, 0, 0.5], ["Nb", "1f", 0, 0.5, 0.5], ["N", "2m", 0.2623, 0, 0.7548], ["N", "2n", 0.2618, 0.5, 0.2545]], "relaxed_in": "r²SCAN", "starting_structure": "a calculated one from the Alexandria database"}, "values": {"unscreened_plasma_energy_of_free_electrons_eV": 6.49, "least_unscreened_plasma_energy_over_polarisations_eV": 5.4, "polarisation_of_plasmon_and_onset": "in the direction in which the crystal conducts best", "lowest_plasmon_eV": 2.82, "interband_onset_eV": null, "width_of_clear_window_above_plasmon_eV": 0.0, "reflectance_percent": {"450 nm": 23, "550 nm": 73, "633 nm": 83, "650 nm": 84}, "permittivity_at_633_nm": {"ε1": -9.9, "ε2": 3.5}, "dip_in_reflectance": {"wavelength_nm": 420, "reflectance_percent": 12}, "interband_ε2": {"0.5 eV": 63, "0.75 eV": 40, "1 eV": 16, "1.25 eV": 9.4, "1.5 eV": 5.2, "2 eV": 2.8, "3 eV": 2.2, "5 eV": 6.2}, "plasmonic_quality_−ε1/ε2_at_633_nm": 2.9, "colour_CIELAB": {"L*": 88, "a*": -6, "b*": 46, "C*": 47}, "sunlight_absorbed_by_an_opaque_piece_percent": 25, "daylight_through_a_10_nm_film_percent": 67, "width_of_hyperbolic_range_eV": 0.0, "absorption_of_a_small_sphere_in_water_um2_per_um3": {"400 to 700 nm": 45, "700 to 1350 nm": 2.0}, "mean_interband_ε2_from_800_to_2500_nm": 24}, "ground_state": {"method": "r²SCAN", "program": "dft", "energy_above_hull_meV_per_atom": 97, "magnetic_order": "none"}, "notes_on_the_results": {"notes": ["The free electrons' plasma energy is 6.49 eV (7.0 along a, 6.9 along b and 5.4 perpendicular to the ab plane). The plasmon is given for light polarised in the direction in which the crystal conducts best. With the transitions between bands, the lowest plasmon lies at 2.82 eV, where that polarisation's ε₁ rises through zero and ε₂, with the free electrons' part, is 1.8.", "Up to 8 eV, the mean ε₂ of the transitions between bands has a local peak of 9.5 at 6.1 eV. For light polarised in the direction in which the crystal conducts best, the ε₂ of the transitions between bands is already over 1 at 0.3 eV, the lowest energy that is looked at, so no onset is given. It is over 1 at the plasmon, so no clear window, in which it would stay under 1, opens there.", "At 633 nm, depending on the polarisation, the reflectance runs from 78 to 85%, a contrast of 7 points.", "Between 0.5 and 5 eV, a small sphere of it in water absorbs with its most prominent peak at 2.45 eV, where its cross-section for each volume is 111 μm² per μm³ and ε is −3.6 + 1.9i for the polarisation that absorbs most. The sphere's plasmon needs ε₁ near −3.5 and a small ε₂.", "From 6.86 eV to 7.07 eV, ε₁ is negative for one polarisation and positive for another, and that is the widest of several such stretches. But to count as hyperbolic it has to be larger in size than ε₂ in both, and no such range is 0.05 eV wide. Within that stretch it comes nearest at 6.96 eV, where ε is −0.09 + 7.7i at 31° from a and 1.4 + 8.2i along b."]}, "run_times": {"this_property": ["r²SCAN single point with independent-particle optics (8 atoms, 686 k-points, 84 bands, k·p interpolation between the k-points): 87 s on 4 vCPUs (AMD EPYC)."]}}